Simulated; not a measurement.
{"material": "amorphous SiO₂/largely crystalline HfO₂ with an oxide layer of 50% Ta and 50% Y", "family": "dipole layers between amorphous silica and largely crystalline hafnia", "design": {"dopant": "Y", "codopant": "Ta", "share": 50}, "added_cations_1e14_per_cm2": {"Ta": 3.63, "Y": 3.63}, "method": "Learned potentials made this structure. NEP89 quenched the two films, and PET-MAD relaxed them, and then, with every mass set to 25 u, melted the middle of the stack at 5000 K, held it at 3200 K for 4.5 ps, cooled it to 1400 K in 9 ps and then to 100 K, and relaxed it. r²SCAN at 500 eV (PAW, Γ point, dipole correction) then relaxed it for up to 12 steps, towards 0.12 eV/Å. Atoms tagged 0 stayed where the potentials put them, and those tagged 2 moved as one body. The undoped stacks' and crystalline oxides' values were calculated beforehand in the DFT code, with the same PAW files. A threshold shift is the vacuum step of a blank, which is the same stack with a layer of HfO₂, less this stack's.", "check_against_measurements": "This method missed its check: for six elements, differences between mean shifts were 0.32 V off, where 0.25 was allowed and predicting no change gives 0.44. That supports a large change's direction, and not its size. The other quantities are unchecked. Measured with Y alone, in other stacks: −0.14 V for 0.1 nm of its oxide, and −0.22 V for 0.7 nm (Zheng et al., IEEE Transactions on Electron Devices, 2022).", "limits": "There is no silicon channel, gate metal or fixed charge, and the layer was put at the interface by hand. The potentials have no explicit long-range electrostatics. PET-MAD's energies favour large dipoles more than r²SCAN's do, so it probably exaggerates differences between layers. The slab's free faces can set its gap. The melt's height is fixed by an assumed volume for each oxide, which the added thickness mostly repeats.", "note": "This is one small glass. Its step scatters from glass to glass by 0.6 to 1.2 V, depending on the layer, so only the mean of many is a prediction. A state's shares are as the DFT code divides it among the atoms, and another division would give other shares.", "zero_of_the_shifts": "The blank only adds HfO₂ to HfO₂, which should shift nothing, yet its vacuum step lies 0.26 ± 0.05 V from that of the stack with no layer, for an unknown cause. So the zero of these shifts is unsure by about that much, and those from the blank were mostly more negative than the measured ones. This layer's mean shift is negative from the blank and positive from the stack with no layer, so the calculation doesn't show which way it moves a threshold.", "threshold_shift_of_all_cells_V": {"mean": -0.255, "standard_error": 0.076, "cells": 125, "mean_from_the_stack_with_no_layer": 0.014}, "r2SCAN": {"vacuum_step_hafnia_less_silica_eV": -1.385, "slab_gap_eV": 3.856, "highest_filled_state_shares": {"O": 0.96, "Si": 0.0, "Hf": 0.04, "Ta": 0.0, "Y": 0.0}, "lowest_empty_state_shares": {"O": 0.35, "Si": 0.01, "Hf": 0.09, "Ta": 0.54, "Y": 0.01}, "threshold_shift_V": 0.294, "largest_force_left_eV_per_angstrom": 0.186, "dopants": {"Ta": {"effective_coordination_number": 5.19, "oxygen_bond_angstrom": 1.936, "share_of_its_oxygens_on_Si": 0.21, "share_of_its_oxygens_on_Hf": 0.68}, "Y": {"effective_coordination_number": 4.85, "oxygen_bond_angstrom": 2.271, "share_of_its_oxygens_on_Si": 0.42, "share_of_its_oxygens_on_Hf": 0.53}}, "Si_O_Si_bridges": 42, "oxygens_on_one_Si": 12, "O_O_bonds": 0}, "structure_from_the_learned_potentials": {"cell_angstrom": [10.5, 10.5, 29.0], "elements": "O O O Si O O Si Si O O O O O O Si O O Si Si O O O Si O O Si Si Si Si O O O Si Si O O O O O O O O O Si O Si O O O O O O Si Si Si O Si O Si O Si O O Si O Si Si O O O O O O O Hf Hf O O O Hf O O O Hf O Hf Hf O O O O Hf O Hf O O Hf O Hf O Hf O O Hf O Hf O O O O O O Hf O O O O Hf Hf Hf O O O O O Hf O Hf O O O Hf Hf Hf O O Hf O Hf O O O O O O O O O O Ta Ta Ta Ta Y O Y O O Y O O O O Y O O O O", "tags": "010101000100110001111001111100000010100001110011001100111000000011110011212111122111122221111111211112222122122221112211222111121211211221221121111111111111111111111111", "positions_angstrom": [[1.491, 1.993, 8.664], [2.92, 3.586, 10.531], [9.067, 2.102, 5.158], [0.812, 7.894, 16.973], [9.126, 8.83, 7.316], [5.502, 3.304, 11.393], [10.117, 4.784, 8.04], [3.852, 3.66, 6.327], [1.049, 8.034, 7.383], [5.299, 8.598, 9.727], [8.272, 7.332, 5.316], [5.706, 0.946, 7.885], [7.13, 2.137, 9.627], [10.112, 7.853, 9.681], [5.2, 6.271, 6.942], [8.322, 10.027, 5.121], [3.523, 3.583, 7.888], [0.649, 0.94, 9.648], [4.072, 2.54, 11.117], [10.17, 3.716, 12.19], [7.615, 7.536, 10.426], [2.605, 4.09, 5.415], [10.39, 8.672, 8.319], [1.564, 0.57, 11.006], [1.729, 7.107, 12.748], [7.094, 2.814, 11.09], [6.726, 8.905, 10.325], [9.435, 4.667, 11.154], [1.323, 4.971, 5.79], [8.034, 4.657, 5.512], [4.728, 7.453, 5.936], [4.507, 6.543, 8.389], [7.152, 0.854, 8.636], [3.943, 8.838, 6.232], [2.964, 7.834, 10.364], [4.949, 4.838, 6.238], [10.045, 4.683, 9.635], [9.481, 3.463, 7.336], [6.614, 1.457, 5.44], [8.233, 0.871, 7.418], [0.058, 4.29, 5.05], [7.466, 9.992, 9.414], [0.774, 6.291, 17.022], [3.99, 7.95, 9.079], [1.112, 4.947, 7.418], [1.286, 8.006, 5.77], [9.823, 1.495, 10.305], [4.007, 1.666, 9.727], [4.82, 10.1, 5.805], [6.773, 6.34, 7.203], [7.788, 4.326, 11.08], [0.447, 10.12, 8.762], [9.26, 3.594, 5.719], [5.319, 1.043, 6.295], [2.892, 2.722, 9.082], [9.95, 8.634, 17.52], [2.39, 0.544, 12.397], [9.29, 6.03, 7.401], [9.034, 8.709, 5.692], [0.013, 8.662, 5.042], [8.076, 6.075, 6.319], [2.578, 8.879, 5.382], [1.52, 6.485, 5.293], [8.101, 0.973, 5.795], [6.593, 9.486, 11.807], [2.933, 7.892, 12.044], [9.175, 7.621, 10.974], [9.206, 8.792, 12.112], [3.565, 8.89, 7.811], [4.25, 2.17, 5.899], [2.928, 9.509, 12.661], [7.681, 1.926, 12.254], [6.985, 5.355, 23.252], [5.139, 4.918, 16.57], [4.273, 5.592, 23.351], [3.0, 8.869, 19.417], [8.802, 0.093, 14.237], [4.044, 4.528, 13.532], [9.503, 6.21, 11.681], [4.389, 1.689, 23.391], [8.297, 0.24, 23.393], [2.224, 1.557, 17.658], [7.298, 4.081, 20.005], [9.04, 8.79, 19.469], [5.722, 2.189, 14.611], [7.054, 7.282, 22.565], [1.49, 3.548, 21.782], [5.351, 7.305, 23.784], [0.07, 3.472, 23.371], [0.312, 0.573, 16.087], [9.695, 0.189, 19.222], [9.457, 3.994, 16.499], [3.281, 0.253, 15.564], [4.27, 1.071, 17.172], [8.187, 1.472, 20.962], [10.032, 7.039, 19.539], [9.647, 9.063, 23.186], [7.878, 5.369, 17.189], [1.134, 5.542, 19.039], [6.306, 1.767, 17.508], [8.0, 1.375, 18.863], [8.113, 8.04, 23.958], [8.4, 6.165, 21.42], [9.263, 5.092, 22.945], [5.78, 1.939, 21.958], [1.793, 1.82, 15.554], [2.803, 2.099, 22.309], [4.983, 5.379, 21.536], [7.503, 7.605, 18.836], [2.418, 5.005, 22.788], [3.067, 10.481, 23.55], [8.572, 8.996, 21.476], [6.475, 3.861, 21.803], [4.367, 7.426, 12.657], [3.37, 9.409, 21.306], [1.589, 3.547, 19.719], [10.346, 6.752, 23.431], [4.262, 8.919, 23.021], [7.517, 6.36, 15.44], [6.021, 8.939, 18.082], [4.72, 3.64, 23.866], [5.581, 10.5, 23.511], [8.108, 3.279, 22.85], [6.507, 4.937, 14.359], [8.192, 10.434, 16.955], [8.331, 5.68, 19.239], [5.526, 10.092, 16.488], [9.474, 1.784, 22.728], [3.594, 2.821, 15.977], [0.295, 0.334, 23.338], [8.35, 2.634, 15.619], [7.085, 1.113, 15.551], [6.917, 0.099, 21.885], [0.751, 1.658, 19.006], [0.263, 5.155, 21.316], [2.966, 7.332, 23.247], [1.776, 0.203, 21.818], [4.555, 7.646, 18.624], [1.382, 6.81, 22.039], [5.887, 8.753, 21.618], [0.403, 1.787, 21.2], [2.122, 7.041, 20.162], [0.924, 8.779, 22.154], [3.243, 7.02, 15.58], [2.937, 5.464, 18.097], [9.576, 2.34, 18.032], [6.96, 7.257, 13.438], [9.374, 5.556, 15.048], [1.721, 10.491, 19.793], [7.638, 9.025, 13.354], [4.16, 6.409, 17.09], [4.926, 3.818, 14.975], [9.587, 9.716, 15.841], [9.786, 1.624, 12.445], [2.08, 8.522, 17.683], [0.984, 6.151, 14.552], [8.414, 8.236, 15.136], [6.31, 10.029, 14.232], [5.684, 5.684, 12.468], [9.894, 4.672, 18.516], [4.38, 10.23, 18.721], [7.106, 10.098, 19.459], [5.895, 7.516, 16.398], [4.383, 9.015, 14.764], [1.406, 1.15, 13.557], [0.772, 3.582, 15.635], [0.608, 8.313, 15.391], [3.662, 1.575, 12.349]]}, "structure_after_r2SCAN": {"cell_angstrom": [10.5, 10.5, 29.0], "elements": "O O O Si O O Si Si O O O O O O Si O O Si Si O O O Si O O Si Si Si Si O O O Si Si O O O O O O O O O Si O Si O O O O O O Si Si Si O Si O Si O Si O O Si O Si Si O O O O O O O Hf Hf O O O Hf O O O Hf O Hf Hf O O O O Hf O Hf O O Hf O Hf O Hf O O Hf O Hf O O O O O O Hf O O O O Hf Hf Hf O O O O O Hf O Hf O O O Hf Hf Hf O O Hf O Hf O O O O O O O O O O Ta Ta Ta Ta Y O Y O O Y O O O O Y O O O O", "tags": "010101000100110001111001111100000010100001110011001100111000000011110011212111122111122221111111211112222122122221112211222111121211211221221121111111111111111111111111", "positions_angstrom": [[1.491, 1.993, 8.664], [2.969, 3.49, 10.564], [9.067, 2.102, 5.158], [1.135, 7.573, 16.493], [9.126, 8.83, 7.316], [5.587, 3.18, 11.342], [10.117, 4.784, 8.04], [3.852, 3.66, 6.327], [1.049, 8.034, 7.383], [5.277, 8.596, 9.675], [8.272, 7.332, 5.316], [5.706, 0.946, 7.885], [7.263, 2.112, 9.627], [10.203, 7.712, 9.589], [5.2, 6.271, 6.942], [8.322, 10.027, 5.121], [3.523, 3.583, 7.888], [0.734, 0.909, 9.731], [4.146, 2.424, 11.066], [10.369, 3.948, 12.293], [7.65, 7.473, 10.205], [2.605, 4.09, 5.415], [10.39, 8.672, 8.319], [1.903, 0.282, 10.712], [1.742, 6.837, 12.467], [7.187, 2.711, 11.115], [6.729, 8.829, 10.228], [9.505, 4.663, 11.148], [1.323, 4.971, 5.79], [8.034, 4.657, 5.512], [4.728, 7.453, 5.936], [4.507, 6.543, 8.389], [7.152, 0.854, 8.636], [3.943, 8.838, 6.232], [2.887, 7.787, 10.225], [4.949, 4.838, 6.238], [10.082, 4.647, 9.634], [9.481, 3.463, 7.336], [6.614, 1.457, 5.44], [8.233, 0.871, 7.418], [0.058, 4.29, 5.05], [7.454, 9.983, 9.392], [0.983, 5.981, 16.539], [3.976, 7.94, 9.042], [1.112, 4.947, 7.418], [1.286, 8.006, 5.77], [10.174, 1.552, 10.721], [4.074, 1.648, 9.629], [4.82, 10.1, 5.805], [6.773, 6.34, 7.203], [7.908, 4.204, 11.119], [0.247, 10.166, 8.819], [9.26, 3.594, 5.719], [5.319, 1.043, 6.295], [2.909, 2.691, 9.07], [10.373, 8.393, 17.214], [2.492, 0.338, 12.195], [9.29, 6.03, 7.401], [9.034, 8.709, 5.692], [0.013, 8.662, 5.042], [8.076, 6.075, 6.319], [2.578, 8.879, 5.382], [1.52, 6.485, 5.293], [8.101, 0.973, 5.795], [6.593, 9.298, 11.737], [2.921, 7.714, 11.873], [9.182, 7.561, 10.806], [9.246, 8.763, 11.879], [3.565, 8.89, 7.811], [4.25, 2.17, 5.899], [2.96, 9.297, 12.559], [7.742, 1.828, 12.289], [7.268, 5.093, 22.875], [5.371, 4.832, 16.325], [4.556, 5.33, 22.975], [3.228, 8.659, 19.041], [8.996, -0.122, 14.039], [4.108, 4.334, 13.372], [9.462, 6.209, 11.634], [4.672, 1.427, 23.014], [8.58, -0.022, 23.017], [2.429, 1.293, 17.33], [7.618, 3.755, 19.624], [9.352, 8.548, 19.096], [5.765, 1.958, 14.777], [7.337, 7.02, 22.188], [1.774, 3.286, 21.406], [5.634, 7.043, 23.408], [0.354, 3.21, 22.994], [0.457, 0.422, 15.818], [9.914, -0.009, 18.867], [9.61, 3.78, 16.185], [3.499, 0.186, 15.175], [4.522, 0.939, 16.822], [8.499, 1.245, 20.665], [10.302, 6.785, 19.184], [9.93, 8.8, 22.81], [8.062, 5.07, 16.888], [1.404, 5.309, 18.646], [6.614, 1.54, 17.3], [8.229, 1.218, 18.623], [8.396, 7.778, 23.581], [8.683, 5.903, 21.044], [9.546, 4.83, 22.568], [6.063, 1.676, 21.581], [1.988, 1.611, 15.282], [3.086, 1.836, 21.932], [5.266, 5.117, 21.16], [7.8, 7.416, 18.513], [2.702, 4.742, 22.412], [3.351, 10.219, 23.174], [8.855, 8.734, 21.099], [6.758, 3.598, 21.426], [4.386, 7.246, 12.38], [3.655, 9.167, 20.916], [1.833, 3.307, 19.334], [10.629, 6.49, 23.054], [4.545, 8.657, 22.644], [7.609, 6.152, 15.183], [6.303, 8.824, 17.798], [5.003, 3.377, 23.489], [5.864, 10.238, 23.134], [8.391, 3.017, 22.473], [6.627, 4.698, 14.081], [8.358, 10.052, 16.702], [8.599, 5.453, 18.902], [5.693, 9.911, 16.191], [9.757, 1.522, 22.351], [3.62, 2.798, 15.798], [0.578, 0.072, 22.962], [8.642, 2.384, 15.125], [7.332, 0.867, 15.344], [7.2, -0.163, 21.508], [0.952, 1.408, 18.655], [0.537, 4.894, 20.946], [3.249, 7.07, 22.87], [2.059, -0.06, 21.441], [4.861, 7.506, 18.381], [1.666, 6.547, 21.663], [6.171, 8.491, 21.241], [0.692, 1.528, 20.819], [2.374, 6.805, 19.785], [1.208, 8.516, 21.777], [3.72, 6.999, 15.214], [3.178, 5.283, 17.703], [9.771, 2.139, 17.663], [6.932, 7.134, 13.312], [9.41, 5.292, 14.724], [1.91, 10.195, 19.406], [7.793, 8.858, 13.189], [4.386, 6.376, 16.817], [5.038, 3.686, 14.832], [9.867, 9.441, 15.569], [9.827, 1.829, 12.874], [2.473, 8.059, 17.246], [0.875, 5.437, 13.865], [8.641, 7.986, 14.847], [6.532, 9.96, 14.029], [5.694, 5.539, 12.302], [10.148, 4.456, 18.145], [4.562, 10.082, 18.357], [7.319, 9.948, 19.228], [6.227, 7.353, 16.226], [4.566, 8.887, 14.385], [1.477, 0.982, 13.292], [0.84, 3.346, 15.06], [0.845, 8.176, 15.009], [3.794, 1.359, 12.234]]}, "run_times": ["melt and quench of 2 cells with the learned potential PET-MAD, 64 runs (168 atoms): 2,266 to 6,217 s each on 4 vCPUs (AMD EPYC, Intel Xeon).", "r²SCAN relaxation, 128 runs (168 atoms): 132 to 744 s each on 16 vCPUs (AMD EPYC, Intel Xeon).", "HSE06 single point, 4 runs (168 atoms): 416 to 631 s each on 16 vCPUs (AMD EPYC)."]}